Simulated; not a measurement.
{"formula": "MoTeSe", "space_group": "R3m", "property": "refractive index and optical absorption", "method": {"name": "r²SCAN+rVV10 by independent particles, moved to HSE06's gap, without excitons, local fields, phonons or spin–orbit coupling", "program": "dft", "known_error": "In our tests on 54 crystals with direct gaps over 1.2 eV, it missed the refractive index measured below the gap by 3% on average, while Abbe numbers were about a quarter too high, and absorption near the edge was often only half the measured."}, "notes": ["Local fields would lower the index and the absorption most for light polarised perpendicular to its layers. In our tests on four layered semiconductors, that index less the one within the layers was 0.2 to 0.6 too high, so a large birefringence may be half the real one, and a small one many times too small or of the wrong sign. If p, d or f levels of Te form a band edge, spin–orbit coupling mixes them, which can shrink the spread between polarisations.", "The onsets share the error of HSE06's gap. In our tests on 150 semiconductors to which it gave 1 to 4 eV, HSE06 missed the measured gap by 0.3 eV on average, and was up to about 1 eV too narrow in ionic ones.", "Coordinates of k are in the reciprocal axes of the conventional cell.", "The remaining notes are on the crystal's structure and ground state.", "Without spin–orbit coupling, a narrow gap in r²SCAN+rVV10 of a compound of Sb, Te, Hg or Tl can be too wide as well as too narrow."], "caution": "Some of these results are doubtful; see the notes after them.", "structure": {"cell": {"a": 3.426, "c": 20.419}, "sites": [["Mo", "3a", 0, 0, 0], ["Te", "3a", 0, 0, 0.2426], ["Se", "3a", 0, 0, 0.4117]], "relaxed_in": "r²SCAN+rVV10", "starting_structure": "a calculated one from the Open Quantum Materials Database"}, "values": {"refractive_index_at_long_wavelengths": 3.78, "electronic_permittivity": 14.3, "refractive_index_at_589_nm": 4.58, "refractive_index_at_589_nm_by_polarisation": {"across c": 4.94, "along c": 3.85}, "birefringence_at_long_wavelengths": 0.795, "birefringence_at_589_nm": 1.095, "abbe_number": null, "onset_of_direct_absorption_at_1_per_μm_eV": 1.68, "onset_above_band_gap_eV": 0.51, "onset_of_direct_absorption_at_10_per_μm_eV": 1.7, "direct_absorption_at_589_nm_per_μm": 26, "efficiency_of_an_ideal_solar_cell_0.5_μm_thick_by_direct_absorption_percent": 18.2}, "ground_state": {"method": "r²SCAN+rVV10", "program": "dft", "energy_above_hull_meV_per_atom": 27, "magnetic_order": "none"}, "notes_on_the_results": {"notes": ["Every transition is moved up by 0.33 eV, which makes the least direct gap 1.68 eV, as in HSE06. The band gap in HSE06 is 1.17 eV, and without phonons nothing is absorbed between the two.", "The transition across r²SCAN+rVV10's least direct gap, at a point near k = (0.33, 0.33, 0), is allowed: its Kane energy 2|p|²/m is 1.63 eV, as a mean over polarisations (2.4 across c and 0.01 along c).", "Some polarisation reaches 1 per μm at 1.68 eV, and at 1.94 eV all of them do, a spread of 0.26 eV. By axis, it is first reached at 1.68 eV across c and 1.94 eV along c.", "Up to 9 eV, the mean ε₂, smoothed by 0.1 eV, has peaks of 20 at 3.1 eV, 16 at 4.1 eV, 16 at 5.0 eV and 5.1 at 8.1 eV.", "Light of 589 nm lies above the direct gap, so the index there is the real part of a complex one, which we haven't tested and which can change fast with the wavelength. The mean index doesn't rise from 656 nm to 486, where it is 4.62 and 4.31, so it has no Abbe number.", "Sunlight (AM1.5G) offers 41.5 mA/cm² above the band gap of 1.17 eV, of which a film 500 nm thick on a mirror, with no reflection at its front, absorbs 23.0 by direct transitions. With only the radiative loss of a perfect absorber with that gap, a film's efficiency would be 18.2%. With so indirect a gap a real film also absorbs with a phonon's help, as silicon does, and could be far more efficient.", "Spin–orbit coupling, which is left out, narrows the least direct gap by 0.19 eV, and may move the onsets by as much."]}, "run_times": {"this_property": ["HSE06 single point with band energies (3 atoms, 256 k-points, bands at 4 k-points): 23 s on 16 vCPUs (AMD EPYC).", "HSE06 single point (3 atoms, 256 k-points): 17 s on 16 vCPUs (AMD EPYC).", "r²SCAN+rVV10 single point with independent-particle optics, 2 runs (3 atoms, 500 k-points): 13 s (1 k-point for the optics, 11 empty bands) and 3.0 min (19 empty bands, k·p interpolation between the k-points) on 4 vCPUs (AMD EPYC).", "Together these used 24 vCPU-minutes."]}}